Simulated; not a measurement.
{"formula": "Rb2TiF6", "space_group": "P6_3mc", "property": "Raman spectrum", "method": {"name": "harmonic modes at Γ, from force constants, Born charges and Raman tensors by perturbation theory in r²SCAN, with Placzek's formula for a powder's areas at 532 nm and 300 K, off resonance", "program": "The DFT code, with our own scripts for the modes, their symmetries and their areas", "known_error": "In our tests on 40 insulators, half of 110 measured Raman lines were met within 1.4%, and nine in ten within 7%; the line of largest area was the one that is measured strongest in 8 of 10 crystals (whose spectra we took from memory), and no efficiency was set against a measured one."}, "notes": ["Strongest means of largest area. Widths aren't calculated, and a narrow line may stand taller.", "Only a few kinds of bond are examined in naming a mode's motion, so it may also stretch others.", "Stability away from Γ wasn't calculated.", "The remaining notes are on the crystal's structure and ground state.", "The gap of a halide in r²SCAN is typically 25 to 35% too narrow, by our tests."], "structure": {"cell": {"a": 5.999, "c": 9.617}, "sites": [["Rb", "2a", 0, 0, 0], ["Rb", "2b", "1/3", "2/3", 0.2256], ["Ti", "2b", "1/3", "2/3", 0.8399], ["F", "6c", 0.1818, 0.8182, 0.7347], ["F", "6c", 0.4787, 0.5213, 0.9556]], "relaxed_in": "r²SCAN", "starting_structure": "a calculated one from the Materials Cloud three-dimensional crystals database, as copied in the data set Massive Atomic Diversity"}, "values": {"lines_allowed_by_symmetry": 23, "strongest_line_cm-1": 597, "strongest_line_percent_of_area": 40, "strongest_line_efficiency_1e-9_per_cm_per_sr": 46, "total_efficiency_1e-9_per_cm_per_sr": 110, "lines": [{"frequency_cm-1": 49, "symmetry": "E2", "area_percent_of_strongest": null, "kinetic_energy_and_motion": "Rb 45%, F 39%, Ti 16%"}, {"frequency_cm-1": 63, "symmetry": "E2", "area_percent_of_strongest": 3, "kinetic_energy_and_motion": "F 56%, Rb 44%"}, {"frequency_cm-1": 74, "symmetry": "A1", "area_percent_of_strongest": 8, "kinetic_energy_and_motion": "Rb 91%"}, {"frequency_cm-1": 78, "symmetry": "E1", "area_percent_of_strongest": 16, "kinetic_energy_and_motion": "F 70%, Rb 29%; turns TiF₆ groups"}, {"frequency_cm-1": 80, "symmetry": "E2", "area_percent_of_strongest": 11, "kinetic_energy_and_motion": "Rb 55%, F 45%"}, {"frequency_cm-1": 85, "symmetry": "E1", "area_percent_of_strongest": 1, "kinetic_energy_and_motion": "Rb 69%, F 31%"}, {"frequency_cm-1": 98, "symmetry": "A1", "area_percent_of_strongest": 3, "kinetic_energy_and_motion": "Rb 58%, F 31%"}, {"frequency_cm-1": 102, "symmetry": "E2", "area_percent_of_strongest": 1, "kinetic_energy_and_motion": "Rb 56%, F 34%"}, {"frequency_cm-1": 105, "symmetry": "E1", "area_percent_of_strongest": 3, "kinetic_energy_and_motion": "Rb 50%, F 39%"}, {"frequency_cm-1": 156, "symmetry": "E1", "area_percent_of_strongest": 3, "kinetic_energy_and_motion": "F 100%; bends TiF₆ groups"}, {"frequency_cm-1": 163, "symmetry": "E2", "area_percent_of_strongest": "<1", "kinetic_energy_and_motion": "F 100%; bends TiF₆ groups"}, {"frequency_cm-1": 263, "symmetry": "A1", "area_percent_of_strongest": 11, "kinetic_energy_and_motion": "F 81%, Ti 19%; bends TiF₆ groups"}, {"frequency_cm-1": 277, "symmetry": "E2", "area_percent_of_strongest": 30, "kinetic_energy_and_motion": "F 91%; bends TiF₆ groups"}, {"frequency_cm-1": 281, "symmetry": "E1", "area_percent_of_strongest": 13, "kinetic_energy_and_motion": "F 88%; bends TiF₆ groups"}, {"frequency_cm-1": 290, "symmetry": "E1", "area_percent_of_strongest": 13, "kinetic_energy_and_motion": "F 84%, Ti 16%; bends TiF₆ groups"}, {"frequency_cm-1": 292, "symmetry": "E2", "area_percent_of_strongest": 12, "kinetic_energy_and_motion": "F 82%, Ti 18%; bends TiF₆ groups"}, {"frequency_cm-1": 294, "symmetry": "A1", "area_percent_of_strongest": 15, "kinetic_energy_and_motion": "F 90%; bends TiF₆ groups"}, {"frequency_cm-1": 467, "symmetry": "E2", "area_percent_of_strongest": 1, "kinetic_energy_and_motion": "F 100%; stretches Ti–F antisymmetrically"}, {"frequency_cm-1": 474, "symmetry": "E1", "area_percent_of_strongest": 5, "kinetic_energy_and_motion": "F 100%; stretches Ti–F antisymmetrically"}, {"frequency_cm-1": 559, "symmetry": "E1", "area_percent_of_strongest": 1, "kinetic_energy_and_motion": "F 54%, Ti 46%; stretches Ti–F antisymmetrically"}, {"frequency_cm-1": 560, "symmetry": "A1", "area_percent_of_strongest": "<1", "kinetic_energy_and_motion": "F 58%, Ti 42%; stretches Ti–F antisymmetrically"}, {"frequency_cm-1": 573, "symmetry": "E2", "area_percent_of_strongest": "<1", "kinetic_energy_and_motion": "F 54%, Ti 46%; stretches Ti–F antisymmetrically"}, {"frequency_cm-1": 597, "symmetry": "A1", "area_percent_of_strongest": 100, "kinetic_energy_and_motion": "F 99%; stretches Ti–F symmetrically"}], "optical_modes_by_where_symmetry_allows_them": {"Raman": "9E2", "Raman and infrared": "6A1 + 8E1", "neither Raman nor infrared": "2A2 + 7B1 + 2B2"}, "mean_electronic_permittivity": 2.2}, "ground_state": {"method": "r²SCAN", "program": "dft", "energy_above_hull_meV_per_atom": 8, "magnetic_order": "none"}, "notes_on_the_results": {"notes": ["Its lines under 50 cm⁻¹ aren't counted among the strongest, in the shares or in the efficiencies. They lie close to the laser's own line, and their areas go nearly as the inverse square of an unsure frequency. As calculated, and in percent of the strongest line above 50 cm⁻¹, the area is under 1 at 49 cm⁻¹.", "In the vibration at 597 cm⁻¹, with the largest move of an atom taken as 0.1 Å, the first-order changes of length include +0.08 to +0.11 Å for Ti–F (1.87 to 1.88 Å long) and −0.08 to 0.00 Å for Rb–F (2.94 to 3.17 Å long, and changing most at 2.94).", "For the three strongest lines above 50 cm⁻¹, the sites with at least 15% of the kinetic energy are: F2 (56%) and F1 (43%) in the A1 line at 597 cm⁻¹; F1 (57%) and F2 (34%) in the E2 line at 277 cm⁻¹; F1 (51%), Rb1 (27%) and F2 (19%) in the E1 line at 78 cm⁻¹. An element's sites are numbered in the structure's order.", "Polar modes are given at their transverse frequencies, with only the Raman area that is scattered within about 15 cm⁻¹ of those. Their longitudinal and oblique waves scatter at other frequencies, up to 655 cm⁻¹, and are left out of the lines, the total and the shares.", "The remaining notes are on the crystal's structure and ground state.", "The crystal lies 8 meV per atom above another structure of this formula, one built by analogy with a form of Rb₂HfF₆, in space group P-3m1."]}, "run_times": {"this_property": ["r²SCAN DFPT Γ-point phonons, permittivity and Born charges with their ground state (18 atoms, 48 k-points, further k-points of its own for the field's response): 30 s on 16 vCPUs (AMD EPYC).", "r²SCAN DFPT Raman tensors and χ⁽²⁾ with their ground state (18 atoms, 18 k-points, further k-points of its own for the field's response): 31 s on 16 vCPUs (AMD EPYC).", "Together these used 16 vCPU-minutes."]}}